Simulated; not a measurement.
{"formula": "BN", "space_group": "F-43m", "property": "a dopant's or impurity's charge states, levels and formation energy", "of": {"defect": "interstitial Si"}, "series": ["Guests between the atoms in BN (F-43m)", "Si between the atoms in different crystals"], "results": {"r²SCAN": {"method": {"name": "r²SCAN supercell at one k-point, searched from several starting structures in PBEsol, corrected for its size, and set against HSE06's band edges, with the energies of the states that are stable or nearly so from a larger supercell of 280 atoms", "program": "VASP 6.6.1 for the supercells and the alignment of the band edges, and our DFT code for the host's permittivities, gap in HSE06 and competing phases, with our own scripts for the search, the relaxations and the size correction", "known_error": "As it's run here, against 10 measured levels of interstitials (all in Si or Ge), this method was 0.08 eV off on average, or 7% of the gap (18% at worst), where guessing mid-gap is 27% off. Any that it didn't find in the gap (2) count as at its edge. That passed our mark. The tests of the method as it's run here weren't blind: the calculation, and our rules for which values count, were refined after results on those cases had been seen, though nothing was fitted to them. Formation energies were checked only for 8 interstitial 3d metals in Si, and were 0.43 eV (16%) from measured ones on average, and mostly too low.", "formation_energies": "They are VASP's, all lowered by 0.13 eV, which is our DFT code's difference from it on single points at a charge of +1, each with its own elements. That is because VASP's PAW files here are lighter."}, "values": {"host_band_gap_in_HSE06_eV": 5.79, "stable_charges": [4, 2, 1, 0, -1], "transition_levels": [{"charges": "+4/+2", "above_valence_band_eV": 1.64, "below_conduction_band_eV": 4.15}, {"charges": "+2/+1", "above_valence_band_eV": 2.6, "below_conduction_band_eV": 3.19}, {"charges": "+1/0", "above_valence_band_eV": 3.35, "below_conduction_band_eV": 2.44}, {"charges": "0/-1", "above_valence_band_eV": 5.36, "below_conduction_band_eV": 0.43}], "formation_energy_with_fermi_level_at_valence_band_top_eV": {"+4": 4.28, "+3": 6.44, "+2": 7.55, "+1": 10.16, "0": 13.51, "-1": 18.86}, "formation_energy_with_fermi_level_in_mid_gap_eV": 13.05, "growth_for_these_energies": {"favours_the_defect": "most", "chemical_potentials_from_elements_at_0_K_eV": {"Si": 0.0}, "in_equilibrium_with": ["elemental Si"]}, "unpaired_electrons": {"+4": 0, "+2": 0, "+1": 1, "0": 0, "-1": 1}, "capture_of_a_carrier": {"charge_before": 2, "captures": "electron", "zero_phonon_line_eV": 3.19, "relaxation_energy_eV": 1.26, "mean_phonon_energy_meV": 81, "huang_rhys_factor": 15.6, "classical_barrier_to_nonradiative_capture_eV": 0.73, "emission_peak_if_radiative_eV": 1.92, "emission_width_at_300_K_eV": 0.79}}, "second_code": {"method": "Our DFT code repeated the stable states in r²SCAN as single points on VASP's structures and spins, with its own PAW files and its own energies of the elements. It then searched each for a lower electronic state, with the spin free and the atoms held. The structures, the band edges, any change in a larger supercell and any hydrogen-like estimate are taken from the first calculation, so those aren't checked.", "levels_above_valence_band": {"(+4/+2)": {"VASP_eV": 1.64, "dft_eV": 1.66, "difference_as_percent_of_the_gap": 0.4}, "(+2/+1)": {"VASP_eV": 2.6, "dft_eV": 2.6, "difference_as_percent_of_the_gap": 0.0}, "(+1/0)": {"VASP_eV": 3.35, "dft_eV": 3.33, "difference_as_percent_of_the_gap": -0.3}, "(0/−1)": {"VASP_eV": 5.36, "dft_eV": 5.35, "difference_as_percent_of_the_gap": -0.1}}, "formation_energy_from_the_elements_in_mid_gap": {"VASP_eV": 13.18, "dft_eV": 13.05, "difference_as_percent": -1.0}, "search_by_charge": {"+4": "It found no state more than 0.05 eV lower.", "+2": "It found no state more than 0.05 eV lower.", "+1": "It found no state more than 0.05 eV lower.", "0": "It found no state more than 0.05 eV lower.", "−1": "It found no state more than 0.05 eV lower."}}, "g0w0": {"method": "Our DFT code ran G₀W₀ from r²SCAN, without spin–orbit coupling, on the host's own cell, with a k-mesh of 6×6×6, and on the defect's closed shells, with the supercell's 128 sites and one k-point. A closed shell's quasiparticle gives the level with the atoms held, and our own code corrects that for the cell's size, taking its charge as a point. VASP's energy of the relaxation that follows is added where an electron leaves, and subtracted where one arrives. A level that takes several electrons at once is the mean of its steps. These levels weren't converged in the cell's size or checked against measurements, and a d or f level can depend strongly on the functional from which G₀W₀ starts.", "host's_gap_eV": 6.64, "levels": {"(+4/+2)": {"r²SCAN's_level_as_percent_of_HSE06's_gap": 28, "G₀W₀'s_level_above_its_valence_band_eV": 1.75, "as_percent_of_its_gap": 26, "steps": [{"from_charge": 4, "to_charge": 3, "G₀W₀'s_level_with_the_atoms_held_eV": 4.56, "r²SCAN's_relaxation_energy_eV": 2.0, "change_in_a_larger_supercell_eV": -0.13}, {"from_charge": 2, "to_charge": 3, "G₀W₀'s_level_with_the_atoms_held_eV": -0.47, "r²SCAN's_relaxation_energy_eV": 1.77, "change_in_a_larger_supercell_eV": -0.23}]}, "(+2/+1)": {"r²SCAN's_level_as_percent_of_HSE06's_gap": 45, "G₀W₀'s_level_above_its_valence_band_eV": 3.03, "as_percent_of_its_gap": 46, "steps": [{"from_charge": 2, "to_charge": 1, "G₀W₀'s_level_with_the_atoms_held_eV": 4.34, "r²SCAN's_relaxation_energy_eV": 1.26, "change_in_a_larger_supercell_eV": -0.05}]}, "(+1/0)": {"r²SCAN's_level_as_percent_of_HSE06's_gap": 58, "G₀W₀'s_level_above_its_valence_band_eV": 3.61, "as_percent_of_its_gap": 54, "steps": [{"from_charge": 0, "to_charge": 1, "G₀W₀'s_level_with_the_atoms_held_eV": 2.7, "change_in_a_larger_supercell_eV": -0.07}]}, "(0/−1)": {"r²SCAN's_level_as_percent_of_HSE06's_gap": 93, "G₀W₀'s_level_above_its_valence_band_eV": 5.89, "as_percent_of_its_gap": 89, "steps": [{"from_charge": 0, "to_charge": -1, "G₀W₀'s_level_with_the_atoms_held_eV": 6.52, "change_in_a_larger_supercell_eV": -0.12}]}}}}, "HSE06": {"method": {"name": "HSE06 supercell at one k-point, with the atoms relaxed from where r²SCAN left them after a search in PBEsol, and corrected for its size, with r²SCAN's changes of energy in a larger supercell of 280 atoms", "program": "Our DFT code, after the semilocal runs in VASP 6.6.1, with our own scripts for the search, the relaxations and the size correction", "known_error": "As it's run here, against 9 measured levels of interstitials (all in Si or Ge), this method was 0.13 eV off on average, or 12% of the gap (28% at worst), where guessing mid-gap is 26% off. Any that it didn't find in the gap (2) count as at its edge. That missed our pass mark, since it lacked over a fifth of the levels. It gave no value for 1 more. The tests of the method as it's run here weren't blind: the calculation, and our rules for which values count, were refined after results on those cases had been seen, though nothing was fitted to them."}, "values": {"host_band_gap_eV": 5.79, "transition_levels": [{"charges": "+4/+2", "above_valence_band_eV": 1.54, "below_conduction_band_eV": 4.25}, {"charges": "+2/+1", "above_valence_band_eV": 2.52, "below_conduction_band_eV": 3.27}, {"charges": "+1/0", "above_valence_band_eV": 3.14, "below_conduction_band_eV": 2.65}, {"charges": "0/-1", "above_valence_band_eV": 5.3, "below_conduction_band_eV": 0.49}]}}, "DD-RSH-CAM": {"method": {"name": "DD-RSH-CAM supercell at one k-point, with the atoms relaxed from where r²SCAN left them after a search in PBEsol, and corrected for its size, with r²SCAN's changes of energy in a larger supercell of 280 atoms", "program": "Our DFT code, after the semilocal runs in VASP 6.6.1, with our own scripts for the search, the relaxations and the size correction", "known_error": "As it's run here, against 9 measured levels of interstitials (all in Si or Ge), this method was 0.23 eV off on average, or 20% of the gap (54% at worst), and mostly too high, where guessing mid-gap is 26% off. Any that it didn't find in the gap (2) count as at its edge. That missed our pass mark, since it lacked over a fifth of the levels. It gave no value for 1 more. The tests of the method as it's run here weren't blind: the calculation, and our rules for which values count, were refined after results on those cases had been seen, though nothing was fitted to them."}, "values": {"host_band_gap_eV": 6.54, "transition_levels": [{"charges": "+4/+2", "above_valence_band_eV": 2.03, "below_conduction_band_eV": 4.52}, {"charges": "+2/+1", "above_valence_band_eV": 3.03, "below_conduction_band_eV": 3.51}, {"charges": "+1/0", "above_valence_band_eV": 3.65, "below_conduction_band_eV": 2.89}, {"charges": "0/-1", "above_valence_band_eV": 5.81, "below_conduction_band_eV": 0.73}], "capture_of_a_carrier": {"charge_before": 2, "captures": "electron", "zero_phonon_line_eV": 3.51, "relaxation_energy_eV": 1.23, "mean_phonon_energy_meV": 82, "huang_rhys_factor": 15.0, "classical_barrier_to_nonradiative_capture_eV": 1.06, "emission_peak_if_radiative_eV": 2.28, "emission_width_at_300_K_eV": 0.78}}}}, "formation_energy_from_the_elements_in_mid_gap": {"about": "The guest comes from its element at 0 K, and any atom that it replaces returns to its own, so no compound limits their chemical potentials. The Fermi level is in the middle of HSE06's gap, and each method has its own lowest charge there. The elements have r²SCAN's structures and magnetic orders in each method, but for weak moments and moves worth under 0.05 eV, and any change that r²SCAN found in a larger supercell is added in each. Unless it's noted otherwise, the r²SCAN and rev-vdW-DF2 values are VASP's, shifted by our DFT code's difference from it on single points in r²SCAN. The HSE06 value comes from the same code and supercells as its levels, with no dispersion forces. The rev-vdW-DF2 value comes from single points in VASP on r²SCAN's structures and spins, at each charge within 0.5 eV of the lowest in r²SCAN. HSE06's and rev-vdW-DF2's formation energies haven't been checked against measurements.", "r²SCAN": {"program": "VASP, shifted towards our DFT code", "charge": 1, "energy_eV": 13.05}, "HSE06": {"program": "our DFT code", "charge": 1, "energy_eV": 12.95, "by_charge_with_fermi_level_at_valence_band_top_eV": {"+4": 4.46, "+2": 7.53, "+1": 10.05, "0": 13.19, "−1": 18.49}}, "rev-vdW-DF2": {"program": "VASP, shifted towards our DFT code", "charge": 1, "energy_eV": 13.15}, "agreement": {"on_the_sign": "they agree", "spread_eV": 0.2, "spread_as_percent_of_the_mean_size": 2}}, "explaining_quantities": {"about": "These are for the first supercell, and the charges that came out stable, except those whose energy is only an estimate. Each functional relaxes from the last one's structure, and stops once it's predicted to gain under 8 meV more (16 in r²SCAN, after its first step), so distances may be a few hundredths of an Å off its own minimum, or still the last one's. One k-point can split bonds that should be equal, by as much as 6% for a soft centre in a narrow gap, and so a splitting of that size doesn't show a real distortion. A guest's move off its site may be false too. Orbitals are Kohn–Sham ones at the supercell's one k-point, which misses the band edges, and count from that functional's own valence-band top with no correction for the cell's charge, so they aren't transition levels. The nearest atoms needn't all be bonded.", "host_static_permittivity_in_r²SCAN_principal_values": [6.9, 6.9, 6.9]}, "structure": {"host": {"relaxed_in": "r²SCAN", "relaxed_by": "our DFT code", "cell": {"a": 3.61}, "sites": [["B", "4a", 0, 0, 0], ["N", "4c", 0.25, 0.25, 0.25]], "starting_structure": "a measured one from the Crystallography Open Database"}, "defect_in_r²SCAN": {"supercell_vectors_Å": [[-7.219, 0.0, 7.219], [0.0, 7.219, 7.219], [-7.219, 7.219, 0.0]], "the_16_nearest_atoms_from_the_guest_by_charge_Å": {"+4": [["N", 0.95, 0.95, 0.95], ["N", -0.97, -0.97, 0.96], ["N", -0.97, 0.96, -0.97], ["N", 0.96, -0.97, -0.97], ["B", 1.83, 1.83, -0.02], ["B", 1.83, -0.02, 1.83], ["B", -0.02, 1.83, 1.83], ["B", 1.84, -0.01, -1.86], ["B", -0.01, 1.84, -1.86], ["B", 0.0, -1.86, 1.84], ["B", 1.84, -1.86, 0.0], ["B", -1.86, 0.0, 1.85], ["B", -1.86, 1.84, 0.0], ["B", -1.85, -1.85, 0.13], ["B", 0.13, -1.85, -1.85], ["B", -1.85, 0.14, -1.85]], "+2": [["N", 0.97, 0.97, 0.93], ["N", 0.94, -0.97, -1.0], ["N", -0.97, 0.94, -1.0], ["N", -0.87, -0.87, 1.19], ["B", 1.85, 0.01, 1.81], ["B", 0.01, 1.86, 1.81], ["B", 1.84, -1.83, -0.03], ["B", -1.83, 1.84, -0.03], ["B", 1.85, 1.85, -0.03], ["B", 1.84, 0.02, -1.87], ["B", 0.02, 1.84, -1.87], ["B", -1.79, -1.79, 0.67], ["B", 0.07, -1.83, 1.91], ["B", -1.83, 0.07, 1.91], ["B", -1.81, -1.8, -0.75], ["B", 0.06, -1.83, -1.97]], "+1": [["N", 1.12, -0.84, -0.96], ["N", -0.84, 1.12, -0.96], ["N", -0.75, -0.75, 1.36], ["N", 1.06, 1.06, 0.94], ["B", -1.44, -1.43, -0.73], ["B", -1.63, -1.63, 0.7], ["B", 0.21, -1.7, -1.91], ["B", -1.7, 0.21, -1.91], ["B", 1.98, -1.69, 0.01], ["B", -1.69, 1.98, 0.01], ["B", 0.21, -1.69, 2.0], ["B", -1.69, 0.21, 2.0], ["B", 1.97, 0.15, -1.81], ["B", 0.15, 1.97, -1.81], ["B", 1.97, 0.14, 1.84], ["B", 0.14, 1.97, 1.84]], "0": [["N", -0.74, -0.9, 1.25], ["N", 1.25, -0.89, -0.75], ["N", -0.66, 1.46, -0.72], ["N", 1.12, 1.01, 1.11], ["B", -1.32, -0.6, -1.26], ["B", -1.58, 0.78, -1.6], ["B", 0.27, -1.8, -1.6], ["B", -1.6, -1.81, 0.28], ["B", -1.59, 0.08, 2.06], ["B", 2.07, 0.08, -1.6], ["B", -1.59, 2.06, 0.26], ["B", 0.29, 2.08, -1.62], ["B", 0.24, -1.73, 2.06], ["B", 2.07, -1.73, 0.22], ["B", 0.23, 1.9, 2.03], ["B", 2.04, 1.9, 0.22]], "-1": [["N", 1.27, -0.72, -0.91], ["N", -0.72, 1.27, -0.91], ["N", -0.64, -0.64, 1.47], ["N", 1.14, 1.14, 0.99], ["B", -1.28, -1.28, -0.59], ["B", -1.57, -1.56, 0.8], ["B", 0.28, -1.58, -1.83], ["B", -1.58, 0.28, -1.83], ["B", 0.29, -1.58, 2.05], ["B", -1.58, 0.29, 2.05], ["B", 2.08, -1.57, 0.07], ["B", -1.57, 2.08, 0.07], ["B", 2.09, 0.25, -1.74], ["B", 0.25, 2.09, -1.74], ["B", 2.05, 0.25, 1.89], ["B", 0.25, 2.05, 1.89]]}}}, "notes": {"on all the methods": ["Charges from +4 to −2 were calculated, in a supercell of 128 atoms whose images lie 10.2 Å apart. There, at one mean-value k-point, away from Γ, VASP relaxed 127 defect structures with PBEsol, and then, with r²SCAN, the best at each charge that the defect held. A relaxation stops, often at its first step in the second functional, once it is predicted to gain under 4 meV more in the first or 8 meV in the second (16 after its first step), and that gain is counted. One that runs out of steps may have up to 50 meV left. The size correction (after Kumagai and Oba) uses a static permittivity of 6.9. Of the structures in PBEsol, 60 began from random places, at charges of +4, +3, +2, 0 and −1. Where PBEsol left other forms near the best there, the lowest few were relaxed in r²SCAN too. Last, ten in PBEsol began from the best structure of a nearby charge, which led to a lower state at a charge of +4, +3, +1, −1 and −2.", "Only its likeliest places and some random ones were calculated, so a lower one may have been missed.", "A guest that takes a host atom's site, and leaves that atom between the others, can count as this defect too, but the search often misses such forms. The values aren't compared with those of the two as separate defects, which may cost less.", "At a charge of +4, +2, +1, 0 and −1 it has in effect taken one B's site in the first supercell, so the atom without a site is the host's.", "At a charge of −1 the larger supercell changed the energy by far more than is usual, so the two cells may have relaxed to different structures, and the energies and levels there are less sure.", "Only the nearest neighbours are listed, so longer bonds may be left out.", "Every value leaves out spin–orbit coupling, which in r²SCAN hardly changes the host's gap.", "The host was relaxed with its symmetry kept. On a coarser k-mesh that both codes took, VASP's gap with the supercell's PAW files differs from our DFT code's in HSE06 by −0.008 eV (−0.1%), and in DD-RSH-CAM by −0.005 eV (−0.1%).", "DD-RSH-CAM's share of exact exchange comes from the electronic permittivity in r²SCAN, and wasn't made self-consistent.", "The search can still miss a lower structure. In 91 settled defects of a random sample, twelve further random starting structures at each charge that they held lowered the least energy at some Fermi level by over 0.1 eV in 11, in r²SCAN's first supercell. The median of those falls was 0.4 eV (17% of the gap), and the largest 1.9 eV. Counting unstable charges too, 27 of 424 states fell by over 0.1 eV. This record's values include no such further random structures.", "To scale any error here, 0.1 eV is 1.7% of this crystal's gap in HSE06. The tests and other runs of ours that the methods' notes cite mostly used earlier builds of the programs."], "on r²SCAN": ["Unless it is said below, a deep level stays put while those edges move, so its depth changes by that edge's shift.", "With r²SCAN, VASP also relaxed the states that are stable or nearly so in a larger supercell, of 280 atoms whose images lie 13.0 Å apart, and corrected them likewise. That changed their energies by +0.06 eV at +4, −0.07 eV at +3, −0.29 eV at +2, −0.34 eV at +1, −0.42 eV at 0 and −0.54 eV at −1. The results include those changes, while the structures and the relaxation that follows a capture are the first cell's. Any other charge takes the change of the nearest one that was repeated. A still larger cell might move (+4/+2), (0/−1) and the formation energy by up to as much again, either way.", "The level (+4/+2) takes more than one electron at once (negative U), and there the charge +3 lies 0.53 eV higher.", "At a charge of +2 the defect can capture an electron from the conduction-band bottom, which frees 3.19 eV. Of that relaxation, 0.17 eV is the correction for the cell's size, mostly for the ions' polarisation beyond it. The motion and its forces are only those within the cell. By the forces that set off that motion, the phonons' mean energy is 81 meV, and so the Huang–Rhys factor is 16. That makes the band 0.75 eV wide at half its height in the cold, and 0.79 eV at 300 K. The two states' parabolas cross 0.73 eV up, which is the classical barrier to capture without light. Any error in HSE06's gap passes into these energies. Stiff modes rule the phonons' mean energy, so the Huang–Rhys factor is a lower bound. In our tests of an earlier version of this method in GaN, emission peaks were 0.15 to 0.9 eV too low, or 4 to 26% of its gap.", "With the Fermi level at the valence-band top, the formation energy is 25.86 eV at a charge of −2. By these runs that charge is never stable, and in a larger cell the defect may not keep it.", "The size correction reaches 5.2 eV in the first supercell, so the energy at a charge of +4, +3 and +2 is less sure. HSE06 often makes so wide a gap too narrow, by a few tenths of an eV or, in the widest, by over 2 eV, so levels may lie further from one edge or both than is given, and one just inside the true gap may be missed. The edges' error also passes into the formation energies of charged states, and of those with a shallow or localised carrier.", "The chemical potentials rest on energies at 0 K in r²SCAN, by our DFT code, of the elements, the host and any competing phases, each relaxed within its symmetry and searched for lower magnetic states in small cells. Those phases were picked from lists of known and predicted crystals by earlier calculations and learned potentials' estimates, so one may have been missed. Unmeasured cells that seem to be only the host with a little of the guest weren't counted."], "on HSE06": ["Our DFT code then relaxed the perfect cell and seven of the defect's structures in HSE06, on the same lattice. The perfect cell's atoms hardly moved. The valence-band top is the perfect cell's highest level, moved by HSE06's step from its k-point to the true top, and the gap of 5.8 eV is HSE06's by our DFT code.", "At each structure's end our DFT code searched for a lower electronic state, with the net spin free. The atoms were held in that search, so it can miss a state that is lower only once they have moved. For the states that count it found none more than 0.03 eV lower.", "With r²SCAN, VASP also relaxed the states that are stable or nearly so in a larger supercell, of 280 atoms whose images lie 13.0 Å apart, and corrected them likewise. That changed their energies by +0.06 eV at +4, −0.07 eV at +3, −0.29 eV at +2, −0.34 eV at +1, −0.42 eV at 0 and −0.54 eV at −1. HSE06 wasn't run in that cell, and its energies at those charges are given the same changes. A still larger cell might move a level by up to as much again, either way. Any other charge takes the change of the nearest one that was repeated.", "As the Fermi level rises through the gap, the defect's charge goes from +4 to +2, then +1, then 0, then −1. (+4/+2) lies 1.54 eV above the valence-band top and 4.25 eV below the conduction-band bottom.", "Counting from the valence-band top, the study from r²SCAN's energies, in the same gap, has (+4/+2) at 1.64 eV; (+2/+1) at 2.60 eV; (+1/0) at 3.35 eV; (0/−1) at 5.36 eV.", "The defect's own relaxation in HSE06 gained 0.03 eV at +4, 0.03 eV at +3, 0.03 eV at +2, 0.03 eV at +1, 0.03 eV at 0, 0.03 eV at −1 and 0.03 eV at −2.", "Of that relaxation, 0.16 eV is the correction for the cell's size, mostly for the ions' polarisation beyond it. The motion and its forces are only those within the cell. That makes the band 0.80 eV wide at half its height in the cold, and 0.81 eV at 300 K. The two states' parabolas cross 1.3 eV up, which is the classical barrier to capture without light. Any error in HSE06's gap passes into these energies. Stiff modes rule the phonons' mean energy, so the Huang–Rhys factor is a lower bound. This hybrid's light, as it's calculated here, wasn't checked against measurement.", "HSE06 often makes so wide a gap too narrow, by a few tenths of an eV or, in the widest, by over 2 eV, so levels may lie further from one edge or both than is given, and one just inside the true gap may be missed."], "on DD-RSH-CAM": ["Our DFT code then relaxed the perfect cell and seven of the defect's structures in DD-RSH-CAM, on the same lattice. The perfect cell's atoms hardly moved. The valence-band top is the perfect cell's highest level, moved by DD-RSH-CAM's step from its k-point to the true top, and the gap of 6.5 eV is DD-RSH-CAM's by our DFT code. DD-RSH-CAM's share of exact exchange falls from 100% at short range to 22% at long range, which is the inverse of the crystal's electronic permittivity, and is half way between at 0.3 Å.", "At each structure's end our DFT code searched for a lower electronic state, with the net spin free. The atoms were held in that search, so it can miss a state that is lower only once they have moved. For the states that count it found none more than 0.03 eV lower.", "With r²SCAN, VASP also relaxed the states that are stable or nearly so in a larger supercell, of 280 atoms whose images lie 13.0 Å apart, and corrected them likewise. That changed their energies by +0.06 eV at +4, −0.07 eV at +3, −0.29 eV at +2, −0.34 eV at +1, −0.42 eV at 0 and −0.54 eV at −1. DD-RSH-CAM wasn't run in that cell, and its energies at those charges are given the same changes. A still larger cell might move a level by up to as much again, either way. Any other charge takes the change of the nearest one that was repeated.", "As the Fermi level rises through the gap, the defect's charge goes from +4 to +2, then +1, then 0, then −1. (+4/+2) lies 2.03 eV above the valence-band top and 4.52 eV below the conduction-band bottom. It takes more than one electron at once (negative U), and there the charge +3 lies 0.71 eV higher. (+2/+1) lies 3.03 eV above the valence-band top and 3.51 eV below the conduction-band bottom. (+1/0) lies 3.65 eV above the valence-band top and 2.89 eV below the conduction-band bottom. (0/−1) lies 5.81 eV above the valence-band top and 0.73 eV below the conduction-band bottom.", "Counting from the valence-band top, the study from r²SCAN's energies, in HSE06's gap of 5.8 eV, has (+4/+2) at 1.64 eV; (+2/+1) at 2.60 eV; (+1/0) at 3.35 eV; (0/−1) at 5.36 eV. That puts (+4/+2) 4.15 eV, (+2/+1) 3.19 eV, (+1/0) 2.44 eV and (0/−1) 0.43 eV below HSE06's conduction-band bottom.", "The defect's own relaxation in DD-RSH-CAM gained 0.03 eV at +4, 0.03 eV at +3, 0.03 eV at +2, 0.04 eV at +1, 0.03 eV at 0, 0.03 eV at −1 and 0.04 eV at −2.", "At a charge of +2 the defect can capture an electron from the conduction-band bottom, which frees 3.51 eV. Of that relaxation, 0.17 eV is the correction for the cell's size, mostly for the ions' polarisation beyond it. The motion and its forces are only those within the cell. By the forces that set off that motion, the phonons' mean energy is 82 meV, and so the Huang–Rhys factor is 15. That makes the band 0.75 eV wide at half its height in the cold, and 0.78 eV at 300 K. The two states' parabolas cross 1.1 eV up, which is the classical barrier to capture without light. Any error in DD-RSH-CAM's gap passes into these energies. Stiff modes rule the phonons' mean energy, so the Huang–Rhys factor is a lower bound. This hybrid's light, as it's calculated here, wasn't checked against measurement."]}, "run_times": ["HSE06 single point, with a search for lower states, in our DFT code, 2 runs (128 to 129 atoms): 215 to 398 s each on 8 vCPUs (AMD EPYC, Intel Xeon).", "HSE06 relaxation, with a search for lower states, in our DFT code, 9 runs (128 to 129 atoms): 81 to 1,685 s each on 8 vCPUs (AMD EPYC, Intel Xeon).", "HSE06 band edges of the host in our DFT code (2 atoms): 5 s on 16 vCPUs (AMD EPYC).", "DD-RSH-CAM single point, with a search for lower states, in our DFT code, 2 runs (128 to 129 atoms): 271 to 1,046 s each on 8 vCPUs (AMD EPYC, Intel Xeon).", "DD-RSH-CAM relaxation, with a search for lower states, in our DFT code, 8 runs (128 to 129 atoms): 178 to 984 s each on 8 vCPUs (AMD EPYC, Intel Xeon).", "DD-RSH-CAM band edges of the host in our DFT code (2 atoms): 8 s on 16 vCPUs (AMD EPYC).", "HSE06 single point of a reference in our DFT code (2 atoms): 13 s on 8 vCPUs (AMD EPYC).", "r²SCAN single point, with a search for lower states, in our DFT code, 6 runs (128 to 129 atoms): 38 to 204 s each on 8 vCPUs (AMD EPYC, Intel Xeon).", "r²SCAN single point of a reference in our DFT code (2 atoms): 3 s on 8 vCPUs (AMD EPYC).", "G₀W₀ of the host in our DFT code (2 atoms): 7 s on 16 vCPUs (AMD EPYC).", "G₀W₀ of a doped supercell in our DFT code, 3 runs (129 atoms): 67 to 130 s each on 16 vCPUs (Intel Xeon)."]}